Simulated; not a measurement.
{"material": "amorphous SiO₂/largely crystalline HfO₂ with an oxide layer of 75% Th and 25% Ba", "family": "dipole layers between amorphous silica and largely crystalline hafnia", "design": {"dopant": "Th", "codopant": "Ba", "share": 25}, "added_cations_1e14_per_cm2": {"Ba": 1.81, "Th": 5.44}, "method": "Learned potentials made this structure. NEP89 quenched the two films, and PET-MAD relaxed them, and then, with every mass set to 25 u, melted the middle of the stack at 5000 K, held it at 3200 K for 4.5 ps, cooled it to 1400 K in 9 ps and then to 100 K, and relaxed it. r²SCAN at 500 eV (PAW, Γ point, dipole correction) then relaxed it for up to 12 steps, towards 0.12 eV/Å. Atoms tagged 0 stayed where the potentials put them, and those tagged 2 moved as one body. The undoped stacks' and crystalline oxides' values were calculated beforehand in the DFT code, with the same PAW files. A threshold shift is the vacuum step of a blank, which is the same stack with a layer of HfO₂, less this stack's.", "check_against_measurements": "This method missed its check: for six elements, differences between mean shifts were 0.32 V off, where 0.25 was allowed and predicting no change gives 0.44. That supports a large change's direction, and not its size. The other quantities are unchecked. No measured shift was compared for Ba. No measured shift was compared for Th.", "limits": "There is no silicon channel, gate metal or fixed charge, and the layer was put at the interface by hand. The potentials have no explicit long-range electrostatics. PET-MAD's energies favour large dipoles more than r²SCAN's do, so it probably exaggerates differences between layers. The slab's free faces can set its gap. The melt's height is fixed by an assumed volume for each oxide, which the added thickness mostly repeats.", "note": "This is one small glass. Its step scatters from glass to glass by 0.6 to 1.2 V, depending on the layer, so only the mean of many is a prediction. A state's shares are as the DFT code divides it among the atoms, and another division would give other shares.", "zero_of_the_shifts": "The blank only adds HfO₂ to HfO₂, which should shift nothing, yet its vacuum step lies 0.26 ± 0.05 V from that of the stack with no layer, for an unknown cause. So the zero of these shifts is unsure by about that much, and those from the blank were mostly more negative than the measured ones.", "threshold_shift_of_all_cells_V": {"mean": -0.793, "standard_error": 0.072, "cells": 128, "mean_from_the_stack_with_no_layer": -0.529}, "r2SCAN": {"vacuum_step_hafnia_less_silica_eV": -0.893, "slab_gap_eV": 4.089, "highest_filled_state_shares": {"O": 0.96, "Si": 0.0, "Hf": 0.04, "Th": 0.0, "Ba": 0.0}, "lowest_empty_state_shares": {"O": 0.53, "Si": 0.01, "Hf": 0.29, "Th": 0.16, "Ba": 0.01}, "threshold_shift_V": -0.7, "largest_force_left_eV_per_angstrom": 0.09, "dopants": {"Ba": {"effective_coordination_number": 6.6, "oxygen_bond_angstrom": 2.804, "share_of_its_oxygens_on_Si": 0.85, "share_of_its_oxygens_on_Hf": 0.31}, "Th": {"effective_coordination_number": 5.5, "oxygen_bond_angstrom": 2.339, "share_of_its_oxygens_on_Si": 0.46, "share_of_its_oxygens_on_Hf": 0.54}}, "Si_O_Si_bridges": 40, "oxygens_on_one_Si": 16, "O_O_bonds": 0}, "structure_from_the_learned_potentials": {"cell_angstrom": [10.5, 10.5, 30.0], "elements": "O O O Si O O Si O O Si Si Si O O Si Si O Si O Si O Si Si Si O O Si O Si O O O Si Si O O Si O O Si O O Si O O O O O O O O O O Si O Si Si O O Si O O O O O O O O Si O O O O O O O Hf Hf Hf Hf Hf Hf O Hf O Hf O O O O Hf O Hf O O O Hf O O Hf O O O O O O Hf Hf O O O O Hf Hf O O O O O O O O O O Hf O O O O O Hf Hf Hf Hf O Hf O Hf O O O O O Hf O Th Ba Th O O O O Th O O O O O Th O Ba Th O Th O O", "tags": "1001000010000011101111011111001000101000010000101111001100011000011101012112222121111112122211222211221111112121212121112122212122112222121212211111111111111111111111", "positions_angstrom": [[5.55, 0.508, 14.272], [1.394, 6.51, 7.589], [8.62, 4.161, 5.332], [9.722, 5.819, 10.606], [8.257, 10.079, 8.871], [5.277, 7.773, 5.803], [3.845, 8.242, 6.371], [9.301, 0.424, 6.77], [4.903, 8.644, 10.054], [4.896, 7.31, 9.082], [1.675, 0.043, 8.957], [8.517, 4.153, 8.46], [9.757, 8.275, 7.503], [2.667, 0.768, 7.92], [8.43, 9.976, 10.461], [6.689, 1.673, 11.282], [6.68, 2.459, 12.665], [6.628, 7.547, 6.657], [4.692, 6.147, 10.175], [5.092, 9.48, 14.14], [3.852, 2.22, 9.87], [6.848, 5.139, 16.949], [4.367, 3.67, 6.374], [5.767, 9.308, 11.203], [9.826, 9.4, 11.044], [10.354, 4.481, 11.286], [0.633, 3.489, 12.298], [0.835, 8.64, 12.921], [2.022, 5.938, 6.206], [6.277, 7.185, 8.224], [7.317, 8.904, 10.949], [3.202, 4.806, 6.24], [3.911, 0.792, 6.91], [8.727, 9.536, 7.421], [6.422, 2.514, 9.886], [3.847, 7.892, 7.975], [9.809, 8.378, 12.368], [3.892, 2.138, 5.952], [4.679, 3.568, 7.964], [0.535, 7.675, 8.31], [0.061, 2.708, 6.5], [4.399, 9.532, 17.957], [7.195, 4.681, 6.002], [7.486, 8.92, 6.59], [1.434, 8.998, 8.553], [0.747, 5.16, 5.49], [1.543, 5.321, 18.55], [3.81, 9.864, 6.129], [0.037, 6.85, 9.652], [8.159, 0.918, 11.168], [5.244, 5.068, 12.72], [5.452, 8.756, 12.699], [7.202, 4.192, 7.54], [10.064, 4.243, 6.151], [8.248, 5.964, 16.731], [4.134, 5.672, 11.699], [5.148, 2.332, 8.892], [7.341, 6.294, 5.941], [0.371, 0.977, 8.756], [3.166, 2.872, 11.142], [2.137, 0.013, 10.52], [2.702, 7.331, 5.617], [9.688, 4.899, 7.603], [8.979, 2.593, 8.576], [5.714, 4.137, 5.524], [3.444, 9.384, 14.255], [3.239, 6.744, 12.5], [8.467, 5.103, 9.804], [9.943, 1.676, 7.625], [3.182, 4.459, 11.171], [5.21, 1.019, 7.906], [5.866, 8.572, 15.247], [9.909, 0.906, 24.668], [2.43, 1.335, 14.571], [10.408, 3.763, 16.235], [1.16, 3.299, 22.652], [2.912, 4.716, 23.134], [1.16, 2.054, 24.24], [8.165, 7.298, 24.243], [10.263, 5.68, 17.207], [6.412, 4.718, 23.133], [7.239, 7.743, 20.719], [5.809, 6.351, 17.326], [8.264, 0.234, 20.036], [0.137, 2.206, 13.266], [1.18, 0.291, 20.109], [6.713, 0.122, 18.499], [8.171, 8.548, 22.661], [9.917, 4.656, 21.061], [1.161, 5.827, 22.853], [9.912, 9.963, 23.146], [1.163, 8.548, 22.66], [8.163, 4.22, 20.119], [1.146, 2.218, 19.613], [9.916, 8.595, 24.623], [2.911, 8.597, 24.616], [8.161, 2.052, 24.238], [2.909, 3.349, 24.609], [4.972, 1.71, 19.606], [4.622, 3.503, 20.468], [9.91, 3.348, 24.614], [4.66, 0.578, 22.85], [8.215, 8.748, 19.39], [9.755, 4.065, 18.674], [6.552, 9.985, 21.029], [5.507, 7.988, 19.701], [4.829, 10.102, 19.838], [1.407, 3.079, 15.065], [4.663, 5.831, 22.845], [1.311, 4.39, 13.448], [6.409, 3.348, 24.604], [9.802, 0.392, 18.586], [2.909, 9.965, 23.142], [6.427, 2.034, 17.83], [2.916, 6.154, 24.662], [6.309, 4.38, 20.994], [8.163, 0.575, 22.854], [9.974, 10.236, 21.033], [3.022, 10.232, 20.807], [7.885, 6.168, 19.854], [2.911, 0.908, 24.665], [1.218, 9.231, 15.834], [1.159, 0.576, 22.855], [4.658, 3.304, 22.65], [6.41, 9.966, 23.142], [2.884, 4.463, 20.979], [6.413, 6.154, 24.661], [3.186, 7.035, 16.387], [8.167, 3.299, 22.652], [8.164, 5.828, 22.85], [10.405, 9.234, 17.345], [9.881, 2.296, 17.643], [4.659, 2.054, 24.234], [4.664, 7.301, 24.24], [9.912, 6.153, 24.666], [9.912, 4.714, 23.138], [8.028, 2.182, 19.639], [1.163, 7.3, 24.244], [6.987, 4.046, 18.174], [6.414, 8.596, 24.614], [1.658, 9.891, 18.432], [4.662, 8.553, 22.658], [6.408, 0.908, 24.662], [1.078, 4.146, 20.107], [3.171, 3.866, 15.329], [1.924, 0.34, 12.636], [8.29, 0.65, 14.3], [2.094, 7.151, 14.409], [5.628, 0.415, 11.197], [1.547, 2.544, 11.27], [3.692, 2.11, 12.471], [8.148, 1.893, 16.744], [3.666, 6.444, 18.322], [8.71, 8.762, 13.444], [6.408, 4.391, 15.575], [10.421, 7.468, 18.06], [1.006, 1.54, 16.674], [0.429, 6.315, 15.479], [4.979, 2.963, 14.335], [8.594, 9.331, 16.478], [7.167, 6.567, 13.741], [6.766, 8.537, 17.365], [9.391, 6.811, 11.891], [2.894, 0.096, 16.478], [4.352, 4.481, 18.791], [4.974, 1.832, 16.558]]}, "structure_after_r2SCAN": {"cell_angstrom": [10.5, 10.5, 30.0], "elements": "O O O Si O O Si O O Si Si Si O O Si Si O Si O Si O Si Si Si O O Si O Si O O O Si Si O O Si O O Si O O Si O O O O O O O O O O Si O Si Si O O Si O O O O O O O O Si O O O O O O O Hf Hf Hf Hf Hf Hf O Hf O Hf O O O O Hf O Hf O O O Hf O O Hf O O O O O O Hf Hf O O O O Hf Hf O O O O O O O O O O Hf O O O O O Hf Hf Hf Hf O Hf O Hf O O O O O Hf O Th Ba Th O O O O Th O O O O O Th O Ba Th O Th O O", "tags": "1001000010000011101111011111001000101000010000101111001100011000011101012112222121111112122211222211221111112121212121112122212122112222121212211111111111111111111111", "positions_angstrom": [[5.454, 0.499, 14.202], [1.394, 6.51, 7.589], [8.62, 4.161, 5.332], [9.66, 5.834, 10.552], [8.257, 10.079, 8.871], [5.277, 7.773, 5.803], [3.845, 8.242, 6.371], [9.301, 0.424, 6.77], [4.874, 8.652, 10.023], [4.896, 7.31, 9.082], [1.675, 0.043, 8.957], [8.517, 4.153, 8.46], [9.757, 8.275, 7.503], [2.667, 0.768, 7.92], [8.404, 9.987, 10.456], [6.662, 1.693, 11.268], [6.621, 2.47, 12.648], [6.628, 7.547, 6.657], [4.71, 6.123, 10.139], [4.963, 9.492, 14.036], [3.826, 2.19, 9.812], [6.589, 5.236, 16.778], [4.367, 3.67, 6.374], [5.742, 9.328, 11.154], [9.803, 9.407, 11.015], [10.27, 4.46, 11.166], [0.557, 3.484, 12.177], [0.803, 8.539, 12.817], [2.022, 5.938, 6.206], [6.277, 7.185, 8.224], [7.287, 8.908, 10.918], [3.202, 4.806, 6.24], [3.911, 0.792, 6.91], [8.727, 9.536, 7.421], [6.413, 2.546, 9.88], [3.847, 7.892, 7.975], [9.762, 8.361, 12.32], [3.892, 2.138, 5.952], [4.679, 3.568, 7.964], [0.535, 7.675, 8.31], [0.061, 2.708, 6.5], [4.173, 9.615, 17.793], [7.195, 4.681, 6.002], [7.486, 8.92, 6.59], [1.434, 8.998, 8.553], [0.747, 5.16, 5.49], [1.265, 5.446, 18.307], [3.81, 9.864, 6.129], [0.024, 6.853, 9.637], [8.133, 0.932, 11.159], [5.127, 4.985, 12.648], [5.39, 8.761, 12.626], [7.202, 4.192, 7.54], [10.064, 4.243, 6.151], [7.968, 6.094, 16.526], [4.07, 5.626, 11.604], [5.148, 2.332, 8.892], [7.341, 6.294, 5.941], [0.371, 0.977, 8.756], [3.081, 2.858, 11.037], [2.144, 0.016, 10.509], [2.702, 7.331, 5.617], [9.688, 4.899, 7.603], [8.979, 2.593, 8.576], [5.714, 4.137, 5.524], [3.305, 9.441, 14.083], [3.194, 6.734, 12.367], [8.393, 5.148, 9.757], [9.943, 1.676, 7.625], [3.101, 4.447, 11.033], [5.21, 1.019, 7.906], [5.647, 8.518, 15.139], [9.617, 1.113, 24.401], [2.429, 1.505, 14.479], [10.192, 3.878, 16.026], [0.868, 3.507, 22.385], [2.62, 4.924, 22.866], [0.867, 2.261, 23.973], [7.873, 7.506, 23.976], [10.013, 5.801, 16.982], [6.119, 4.925, 22.866], [7.007, 7.842, 20.525], [5.526, 6.417, 17.168], [8.003, 0.356, 19.79], [0.061, 2.234, 13.175], [0.895, 0.413, 19.852], [6.481, 0.216, 18.272], [7.879, 8.755, 22.394], [9.634, 4.852, 20.811], [0.869, 6.034, 22.586], [9.62, 10.17, 22.879], [0.871, 8.756, 22.393], [7.878, 4.344, 19.896], [0.861, 2.351, 19.398], [9.623, 8.802, 24.356], [2.619, 8.804, 24.349], [7.869, 2.259, 23.971], [2.617, 3.556, 24.341], [4.726, 1.799, 19.414], [4.336, 3.605, 20.217], [9.618, 3.555, 24.346], [4.368, 0.786, 22.582], [7.987, 8.848, 19.207], [9.489, 4.183, 18.458], [6.297, 10.13, 20.794], [5.273, 8.084, 19.536], [4.574, 10.201, 19.651], [1.276, 3.18, 14.965], [4.37, 6.038, 22.578], [1.229, 4.438, 13.284], [6.116, 3.555, 24.337], [9.573, 0.508, 18.356], [2.617, 10.172, 22.875], [6.204, 2.134, 17.643], [2.624, 6.361, 24.394], [6.0, 4.531, 20.734], [7.871, 0.782, 22.587], [9.706, 10.388, 20.795], [2.738, 10.4, 20.58], [7.593, 6.29, 19.585], [2.618, 1.116, 24.397], [0.953, 9.446, 15.555], [0.866, 0.784, 22.588], [4.366, 3.512, 22.383], [6.118, 10.173, 22.875], [2.614, 4.656, 20.704], [6.12, 6.362, 24.394], [2.911, 7.279, 16.272], [7.874, 3.506, 22.385], [7.871, 6.035, 22.582], [10.177, 9.359, 17.078], [9.681, 2.424, 17.432], [4.367, 2.262, 23.967], [4.372, 7.508, 23.973], [9.619, 6.36, 24.399], [9.62, 4.922, 22.871], [7.738, 2.301, 19.447], [0.87, 7.507, 23.977], [6.747, 4.153, 17.997], [6.121, 8.804, 24.346], [1.415, 9.969, 18.205], [4.37, 8.76, 22.39], [6.116, 1.115, 24.395], [0.785, 4.287, 19.877], [2.969, 4.107, 15.21], [1.825, 0.34, 12.614], [8.184, 0.711, 14.19], [1.986, 7.043, 14.248], [5.612, 0.433, 11.142], [1.464, 2.539, 11.153], [3.608, 2.11, 12.362], [7.929, 2.021, 16.566], [3.407, 6.508, 18.151], [8.673, 8.783, 13.382], [6.177, 4.456, 15.422], [10.137, 7.599, 17.798], [0.837, 1.68, 16.5], [0.18, 6.392, 15.245], [4.774, 2.992, 14.231], [8.349, 9.459, 16.271], [7.086, 6.573, 13.636], [6.582, 8.582, 17.211], [9.315, 6.808, 11.836], [2.719, 0.121, 16.315], [4.07, 4.49, 18.512], [4.729, 1.905, 16.399]]}, "run_times": ["melt and quench of 2 cells with the learned potential PET-MAD, 64 runs (166 atoms): 2,287 to 4,981 s each on 4 vCPUs (AMD EPYC, Intel Xeon).", "r²SCAN relaxation, 128 runs (166 atoms): 161 to 1,592 s each on 16 vCPUs (AMD EPYC, Intel Xeon).", "HSE06 single point, 4 runs (166 atoms): 442 to 631 s each on 16 vCPUs (AMD EPYC)."]}